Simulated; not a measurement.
{"formula": "SrCCl", "space_group": "C2/m", "property": "effective masses", "method": {"name": "r²SCAN without spin–orbit coupling or phonons, as the bare bands' conductivity masses, averaged over each edge's carriers at 300 K", "program": "The DFT code and BoltzTraP2 26.3.1", "known_error": "We have no test on bands as narrow as its holes', whose masses depend strongly on the functional, and whose real carriers often hop as small polarons, while in our tests the electrons' masses of 12 semiconductors were 8% off HSE06's."}, "notes": ["A carrier's mass is the harmonic mean over directions.", "The distance to the next band is the least at one k-point, among the states within 0.1 eV of the edge.", "Values are capped at 50 mₑ. A heavier mass is only rough, and the interpolation's noise can make it far too light.", "Coordinates of k are in the reciprocal axes of the conventional cell.", "The remaining notes are on the crystal's structure and ground state.", "The gap in r²SCAN is typically 20 to 30% too narrow, by our tests."], "values": {"electron_mass_mₑ": 0.96, "electron_masses_by_direction_mₑ": {"at 14° from c": 0.69, "along b": 1.1, "at 14° from the normal to the bc plane": 1.3}, "electron_density_of_states_mass_mₑ": 1.7, "effective_density_of_conduction_states_at_300_K_per_cm3": 5.5e+19, "conduction_bottom_at": "zone-boundary point k = (0.5, 0.5, 0)", "distance_to_the_next_conduction_band_eV": 1.16, "hole_mass_mₑ": 3.9, "hole_masses_by_direction_mₑ": {"at 2° from the normal to the bc plane": 1.9, "along b": 4.6, "at 2° from c": "over 50"}, "hole_density_of_states_mass_mₑ": 6.0, "effective_density_of_valence_states_at_300_K_per_cm3": 3.7e+20, "valence_top_at": "zone-boundary point k = (1, 0, −0.5)", "distance_to_the_next_valence_band_eV": 0.65}, "structure": {"cell": {"a": 8.649, "b": 4.375, "c": 7.522, "beta": 90.75}, "sites": [["Sr", "4i", 0.1607, 0, 0.2125], ["C", "4i", 0.4283, 0, 0.011], ["Cl", "4i", 0.1548, 0, 0.6374]], "relaxed_in": "r²SCAN", "starting_structure": "a calculated one from the Alexandria database"}, "ground_state": {"method": "r²SCAN", "program": "dft", "energy_above_hull_meV_per_atom": 64, "magnetic_order": "none"}, "notes_on_the_results": {"notes": ["Holes, whose edge lies at the zone-boundary point k = (1, 0, −0.5): 1.87 mₑ at 2° from the normal to the bc plane, 4.61 along b and 60 at 2° from c, with a harmonic mean of 3.90. Their density-of-states mass, with all bands and valleys, is 6.01 mₑ. At the edge's own wavevector, the next band lies 0.83 eV lower. Among the states within 0.1 eV of the edge, that vertical distance falls to about 0.65 eV."]}, "run_times": {"this_property": ["r²SCAN single point with band energies, 3 runs (6 atoms, 72 k-points): from 4 s (bands at 1 k-point) to 15 s (bands at 259 k-points) on 4 vCPUs (Intel Xeon), summing to 32 s.", "r²SCAN single point with band energies, 3 runs (6 atoms, 72 k-points): from 5 s (bands at 297 k-points) to 19 s (bands at 320 k-points) on 16 vCPUs (Intel Xeon), summing to 32 s.", "BoltzTraP2, band interpolation and Boltzmann transport (6 atoms, 3 bands, 621 irreducible k-points): 7 s on 4 vCPUs (Intel Xeon).", "Together these used 11 vCPU-minutes."]}}